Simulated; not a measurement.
{"step": "N2H4* + Cl* → NH2NH* + HCl*", "face": "ε-TaN(10-11)", "about": "Part of a network of reactions for the thermal atomic layer deposition of TaN on itself. The slab was cut from the crystal at rev-vdW-DF2's lattice (a = 5.210, c = 2.913 Å), and is 9.2 Å thick, with its lowest 58% of atoms held and N outermost. In rev-vdW-DF2 it had the lowest surface energy of 12 endings with the film's own formula, of 4 low-index faces that aren't polar, each in its smallest cell. In rev-vdW-DF2's tests of this slab with Cl, CO and an adatom, a finer k-mesh than the energies' moved an energy of adsorption by up to 0.02 eV (0.7%), a wider cell (where the site was the same) by 0.006 eV (0.3%), and more held layers by 0.03 eV (1.1%), where the percentages are of those energies' mean size. Vibrations are taken on a rigid slab, so by the reduced mass the stretch of a bond to one of its N, other than H's, can be a quarter or more too low. The film is taken to be this form of the crystal, though it may grow in another, or be amorphous.", "method": "Plane-wave PAW DFT in our DFT code. rev-vdW-DF2 made the structures and vibrations, from starts that learned potentials proposed, and r²SCAN+rVV10, optB88-vdW and RPBE are single points on those structures. optB88-vdW is close kin to rev-vdW-DF2, so their agreement shows little, and RPBE has no dispersion, so it binds large fragments too weakly. A star marks what is adsorbed. Each fragment is alone in its cell on a clean face, where a film that grows is crowded and rough. Energies are electronic, with no zero-point energy unless they say so. The slab is Ta48N48, with its lowest 56 atoms held, in a cell of 1.12 nm² by 25 Å, with a dipole correction. Its k-mesh is 2×2 shifted for structures and 3×3 shifted for energies, which are extrapolated from a Gaussian smearing of 0.2 eV. Each energy had a search for lower electronic states. rev-vdW-DF2's also tested for a magnet, and the other methods have spin only where it found one. Wavenumbers are with the slab held still, so by the reduced mass the stretch of a bond to one of its atoms is too low, by up to about half where that atom is much the lighter. Reactants and products are each at their lowest found, and apart, from runs that aren't among those timed here. Atoms count as bonded within 1.22 times the sum of their covalent radii plus 0.1 Å, and hollows of different stacking aren't told apart.", "search": "The learned potential PET-MAD began 36 scans and 80 guesses with the bonds half made, and refined the lowest. DFT tried 1 of the lowest paths, and a lower one may exist. Moves between sites and conformers are taken to be faster than the step. One calculator jumped between all these structures, which is the likely cause of any warning on its trajectory's energy.", "known_errors": ["Against 15 barriers of small molecules on Ru, Rh, Ir and NiAl, derived from measurements (three are those of functionals that match molecular beams, one of them RPBE), the mean absolute error was 0.41 eV (46% of the mean size) in rev-vdW-DF2, 0.50 (55%) in r²SCAN+rVV10, 0.35 (39%) in optB88-vdW and 0.16 (18%) in RPBE. On average rev-vdW-DF2 put the 7 from the gas 0.56 eV (77%) too low, the 5 splittings on the surface 0.29 eV (31%) too low and the 3 recombinations 0.28 eV (22%) too high. In rev-vdW-DF2, 29 differences between them of over 0.2 eV (0.87 on average) were 58% off, and 86% had the right sign. So rev-vdW-DF2 missed our pass mark (0.2 eV and 25%, with differences under 50% off and 85% right in sign). RPBE met it. Trends between faces are barely tested. No measured case had a halogen, a precursor or a large ligand, or was on Mo or a silicide.", "A random 162 steps were searched again on PET-MAD alone, about three times as hard and from another seed. In rev-vdW-DF2 its top was over 0.1 eV lower (about 14% of a typical barrier) in 24, and that much higher in 11. Only 10 of the lower ones were converged saddles that lead to the products, and those were at most 0.5 eV lower.", "As a test of the program alone, VASP made r²SCAN+rVV10 single points on the same structures for 1099 steps of smaller fragments without spin. Its barriers differed from our DFT code's by a mean 0.004 eV (0.6% of their mean size), and by at most 0.03."], "outcome": "On the lowest proposed path DFT couldn't converge this step's saddle, so the barrier is only an estimate, which may be too high or too low. The top is no stationary point: DFT relaxed it with its reacting coordinates held where PET-MAD's path was highest, and with springs on any other bond within the adsorbate that was about to part. ", "in_rev-vdW-DF2": {"apart": {"N2H4*": "N to 1 Ta (×2)", "Cl*": "Cl to 2 Ta", "NH2NH*": "N to 2 Ta; N to 1 Ta"}, "at_the_top": {"bonds_to_the_slab_Å": {"N1–Ta(s)": [2.05], "N4–Ta(s)": [2.24], "Cl7–Ta(s)": [2.77]}, "own_bonds_Å": {"N1–H3": 1.02, "N1–N4": 1.44, "N4–H5": 1.03, "N4–H6": 1.02, "H2–Cl7": 1.3}, "bader_charge_e": -0.48, "bader_charges_e": {"N1": -0.79, "H2": 0.31, "H3": 0.38, "N4": -0.78, "H5": 0.37, "H6": 0.39, "Cl7": -0.36}, "work_function_eV": {"clean": 4.28, "with_it": 3.62}, "d_band_centre_of_the_bonded_atoms_when_clean_eV": 0.78, "largest_move_of_a_slab_atom_Å": 0.18, "wavenumbers_cm-1": "406i 268i 45 74 85 124 129 176 336 420 570 632 877 998 1103 1321 1553 2604 3269 3384 3398", "structure_Å": "N1 0.00 0.00 1.55; H2 0.34 2.73 1.49; H3 -0.93 -0.31 1.84; N4 0.93 -1.09 1.53; H5 0.54 -2.03 1.66; H6 1.75 -0.93 2.12; Cl7 0.16 3.94 1.90; Ta(s) 0.64 0.02 -0.40; Ta(s) 0.73 5.15 -0.53"}}, "notes": ["HCl* has no energy, as it relaxed to Cl* + H*."], "run_times": ["a search for a fragment's poses with the learned potential PET-MAD (102 atoms): 249 s on 16 vCPUs (AMD EPYC).", "a search for a step's saddles with the learned potential PET-MAD (103 atoms): 1,384 s on 16 vCPUs (AMD EPYC).", "rev-vdW-DF2 search for a saddle and its ends in our DFT code, with the learned potential PET-MAD choosing the steps (103 atoms): 794 s on 16 vCPUs (Intel Xeon).", "rev-vdW-DF2 relaxation of a slab in our DFT code (96 atoms): 72 s on 16 vCPUs (AMD EPYC).", "rev-vdW-DF2 single point on a slab in our DFT code, with a search for lower electronic states, 3 runs (96 to 103 atoms): 51 to 1,028 s each on 16 vCPUs (AMD EPYC, Intel Xeon).", "r²SCAN+rVV10 single point on a slab in our DFT code, with a search for lower electronic states, 2 runs (96 to 103 atoms): 457 to 514 s each on 16 vCPUs (Intel Xeon).", "optB88-vdW single point on a slab in our DFT code, with a search for lower electronic states, 2 runs (96 to 103 atoms): 78 to 89 s each on 16 vCPUs (AMD EPYC).", "RPBE single point on a slab in our DFT code, with a search for lower electronic states, 2 runs (96 to 103 atoms): 73 to 153 s each on 16 vCPUs (AMD EPYC, Intel Xeon).", "rev-vdW-DF2 force constants of an adsorbate by finite differences in our DFT code, 2 runs (103 atoms): 758 to 1,237 s each on 16 vCPUs (Intel Xeon)."]}